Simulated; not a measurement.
{"formula": "Fr4PdSi2O7", "space_group": "P-1", "property": "band gap", "method": {"name": "HSE06, without phonons or spin–orbit coupling, but for the values that name the coupling", "program": "dft", "known_error": "We have no test on such crystals, and in our tests on nine compounds of Pd, Pt or Ir without moments, none an oxide, fluoride or chloride, HSE06 missed the measured gap by 0.3 eV on average, either way."}, "notes": ["If this gap lies between the filled and the empty d levels of Pd, excitations within that shell can absorb light far below it.", "The change that spin–orbit coupling makes to the gap is from HSE06 made self-consistent with it.", "Coordinates of k are in the reciprocal axes of the conventional cell.", "The remaining notes are on the crystal's structure and ground state.", "Nearly all the compounds of Fr from which the hull is built are copies of like elements' compounds, so a missing competing phase is likelier than usual."], "values": {"band_gap_eV": 3.92, "gap_type": "indirect", "valence_top_at": "zone-boundary point k = (0, 0, 0.5)", "conduction_bottom_at": "zone-boundary point k = (0, 0.5, −0.5)", "least_direct_gap_eV": 4.08, "least_direct_gap_at": "zone-boundary point k = (0.5, −0.5, 0.5)", "band_gap_with_spin_orbit_eV": 3.9, "least_direct_gap_with_spin_orbit_eV": 4.05}, "structure": {"cell": {"a": 6.625, "b": 7.71, "c": 7.723, "alpha": 115.12, "beta": 100.41, "gamma": 109.77}, "sites": [["Fr", "2i", 0.1637, 0.3956, 0.7781], ["Fr", "2i", 0.4424, 0.9618, 0.7278], ["Pd", "1a", 0, 0, 0], ["Si", "2i", 0.2942, 0.4182, 0.2835], ["O", "1h", 0.5, 0.5, 0.5], ["O", "2i", 0.0394, 0.2607, 0.2651], ["O", "2i", 0.3122, 0.6237, 0.271], ["O", "2i", 0.3236, 0.2403, 0.0864]], "relaxed_in": "r²SCAN", "starting_structure": "a guess, made by putting other elements into another crystal's structure, with its cell estimated from like compounds, by learned potentials and a fit to DFT's volumes"}, "ground_state": {"method": "r²SCAN", "program": "dft", "energy_above_hull_meV_per_atom": 0, "band_gap_eV": 2.37, "band_gap_with_spin_orbit_eV": 2.34, "magnetic_order": "none"}, "run_times": {"this_property": ["HSE06 single point with band energies (14 atoms, 36 k-points, bands at 7 k-points): 30 s on 32 vCPUs (Intel Xeon).", "HSE06 single point with band energies (14 atoms, 18 k-points, bands at 3 k-points): 24 s on 16 vCPUs (Intel Xeon).", "HSE06+SOC single point with band energies (14 atoms, 18 k-points, bands at 3 k-points): 28 min on 32 vCPUs (Intel Xeon).", "Together these used 15 vCPU-hours."]}}